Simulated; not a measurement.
{"formula": "RhIr2Ga8", "space_group": "C2/m", "property": "optical response and colour of a metal", "method": {"name": "r²SCAN", "program": "dft", "known_error": "In our tests on 21 metals, its reflectance near 633 nm missed the measured one by 4 percentage points in the median, but by 19 to 28 in copper, TiN and AuAl₂, and in an earlier test by 38 in VN."}, "notes": ["The spectrum is that of independent particles, without local fields or spin–orbit coupling. The free electrons' damping isn't calculated, but taken as 0.1 eV. The transitions between bands are smeared by 0.1 eV, and their lifetimes, which would smooth peaks and dips, are left out.", "A reflectance is a flat surface's at normal incidence, and the colour is that of its mirror reflection in daylight. They and ε are means over polarisations. The film is free-standing and has that mean ε, and the sunlight is AM1.5G. The sphere is far smaller than the wavelength, and a value for a range is a mean over photon energy.", "The lowest plasmon is taken as the first energy at which ε₁ rises through zero with an ε₂ under 2, or under 5 if that zero is sharp. The strongest peak of energy loss can lie far higher. Over 8 eV ε₁ often grazes zero, so the plasmon can be many eV wide, and another zero could have counted. Its energy hasn't been tested against measurement."], "values": {"unscreened_plasma_energy_of_free_electrons_eV": 3.55, "least_unscreened_plasma_energy_over_polarisations_eV": 3.06, "polarisation_of_plasmon_and_onset": "in the direction in which the crystal conducts best", "lowest_plasmon_eV": 14.99, "interband_onset_eV": null, "reflectance_percent": {"450 nm": 49, "550 nm": 50, "633 nm": 50, "650 nm": 51}, "permittivity_at_633_nm": {"ε1": 3.6, "ε2": 19}, "interband_ε2": {"0.5 eV": 51, "0.75 eV": 44, "1 eV": 38, "1.25 eV": 26, "1.5 eV": 24, "2 eV": 19, "3 eV": 17, "5 eV": 12}, "colour_CIELAB": {"L*": 76, "a*": 1, "b*": 1, "C*": 1}, "sunlight_absorbed_by_an_opaque_piece_percent": 45, "daylight_through_a_10_nm_film_percent": 25, "width_of_hyperbolic_range_eV": 0.0, "absorption_of_a_small_sphere_in_water_um2_per_um3": {"400 to 700 nm": 12, "700 to 1350 nm": 5.0}, "mean_interband_ε2_from_800_to_2500_nm": 36}, "structure": {"cell": {"a": 8.627, "b": 10.034, "c": 4.4, "beta": 107.72}, "sites": [["Rh", "2a", 0, 0, 0], ["Ir", "4g", 0, 0.2813, 0], ["Ga", "4h", 0, 0.1485, 0.5], ["Ga", "4i", 0.4117, 0, 0.7046], ["Ga", "8j", 0.2393, 0.3638, 0.8306]], "relaxed_in": "r²SCAN", "starting_structure": "a calculated one from the Alexandria database"}, "ground_state": {"method": "r²SCAN", "program": "dft", "energy_above_hull_meV_per_atom": 113, "magnetic_order": "none"}, "notes_on_the_results": {"notes": ["The free electrons' plasma energy is 3.55 eV (3.9 at 9° from c, 3.6 nearly perpendicular to the bc plane and 3.1 along b). The plasmon is given for light polarised in the direction in which the crystal conducts best. That polarisation's ε₁ first rises through zero at 1.47 eV, but with an ε₂ of 23 that is too damped to count as a plasmon. The lowest zero that is sharp, or has little loss, is the plasmon at 14.99 eV.", "For light polarised in the direction in which the crystal conducts best, the ε₂ of the transitions between bands is already over 1 at 0.3 eV, the lowest energy that is looked at, so no onset is given. A clear window, in which it stays under 1 just above the plasmon, is looked for only where the plasmon lies under 5 eV.", "At 633 nm, by axis, ε is −0.88 + 22i at 30° from c, 3.8 + 19i at 12° from a and 8.1 + 16i along b. Depending on the polarisation, the reflectance runs from 45 to 56%, a contrast of 11 points.", "The absorption of a small sphere of it in water has no strong, clear peak between 0.5 and 5 eV, but rises to 46 μm² per μm³ by 5 eV. The sphere's plasmon needs ε₁ near −3.5 and a small ε₂.", "From 0.50 eV to 2.62 eV, ε₁ is negative for one polarisation and positive for another, and that is the widest of several such stretches. But to count as hyperbolic it has to be larger in size than ε₂ in both, and no such range is 0.05 eV wide. Within that stretch it comes nearest at 1.14 eV, where ε is −14 + 39i at 32° from c and 8.4 + 23i along b."]}, "run_times": {"this_property": ["r²SCAN single point with independent-particle optics (11 atoms, 360 k-points, 149 bands, k·p interpolation between the k-points): 29 s on 16 vCPUs (AMD EPYC)."]}}